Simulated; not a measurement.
{"formula": "Ba2In2O5", "space_group": "P4/mmm", "property": "large polarons", "method": {"name": "r²SCAN, by Fröhlich's model and Feynman's solution of it, from the band masses, the Born charges and the vibrations at Γ", "program": "dft", "known_error": "In our tests on six simple semiconductors and halides, the electrons' coupling lay within 20% of the value that follows from measurements in five (listed by Devreese, arXiv:cond-mat/0004497) and was half of it in CuCl (whose measured phonon we took from memory), and holes, edges of d or f bands and compounds of Pb, Bi or Po weren't tested."}, "notes": ["Spin–orbit coupling is left out. Where an edge is made of the levels of In, other than s levels, it can change that carrier's mass severalfold, and the other values change with the mass.", "Masses are in electron masses, at the polar phonons' energy from each band edge, and α is the Fröhlich coupling. The model leaves out short-range forces, which can trap a carrier whatever its α.", "The remaining notes are on the crystal's structure and ground state.", "The gap of an oxide of Zn, Cd, In or tetravalent Sn in r²SCAN is often half the real one."], "caution": "Some of these results are doubtful; see the notes after them.", "values": {"electron_frohlich_coupling": 1.75, "electron_polaron_binding_meV": 71, "electron_polaron_mass_m_e": 0.31, "hole_frohlich_coupling": 4.06, "hole_polaron_binding_meV": 169, "hole_polaron_mass_m_e": null, "mean_longitudinal_polar_phonon_meV": 40}, "structure": {"cell": {"a": 4.212, "c": 8.351}, "sites": [["Ba", "1a", 0, 0, 0], ["Ba", "1b", 0, 0, 0.5], ["In", "2h", 0.5, 0.5, 0.2465], ["O", "1c", 0.5, 0.5, 0], ["O", "4i", 0, 0.5, 0.2838]], "relaxed_in": "r²SCAN", "starting_structure": "a calculated one from the Open Quantum Materials Database"}, "ground_state": {"method": "r²SCAN", "program": "dft", "energy_above_hull_meV_per_atom": 44, "magnetic_order": "none"}, "notes_on_the_results": {"notes": ["ε∞ is 4.52 and ε₀ is 32.8, and 1/ε∞ − 1/ε₀, as a mean over directions, is 0.191. The longitudinal polar modes that screen most lie between 14 and 78 meV. One mean stands for them only roughly.", "Electrons, at Γ: the conductivity mass is 0.22, and α uses ⟨√m⟩² = 0.22. Summed over the polar modes, α is 1.75, and with a mean phonon of 40 meV the length √(ħ/2mω) is 20.8 Å. The polaron is bound by 71.2 meV, and its mass is 0.31.", "Holes, at M: the conductivity mass is 0.89, and α uses ⟨√m⟩² = 1.1, over 2 bands. Summed over the polar modes, α is 4.06, and with a mean phonon of 39 meV the length √(ħ/2mω) is 9.3 Å. The polaron is bound by 169 meV, and its mass is 5.4. With the band's anisotropy, the coupling is taken to add to the polaron's mass as α = 5.82 would in a round band. The bands' mixing, which is left out, would make the polaron heavier. By direction and band, the masses run from about 0.51 to 11 or more, so one mass stands for them only roughly. The polaron's mass counts as no value, since at so strong a coupling it rises steeply with any error in α, and the carrier may trap itself.", "With so narrow a calculated gap, ε∞ and a light band's mass can be far off, and the polarons' values with them.", "The remaining notes are on the crystal's structure and ground state.", "Another structure of this formula, one from the Materials Project in space group Ima2, lies 43 meV per atom below the crystal."]}, "run_times": {"this_property": ["r²SCAN DFPT Γ-point phonons, permittivity and Born charges with their ground state (9 atoms, 144 k-points, further k-points of its own for the field's response): 48 s on 16 vCPUs (AMD EPYC).", "r²SCAN DFPT Γ-point phonons with their ground state (9 atoms, 576 k-points): 40 s on 16 vCPUs (AMD EPYC).", "r²SCAN single point with band energies, 2 runs (9 atoms, 144 k-points, bands at 49 k-points): 14 s each on 4 vCPUs (AMD EPYC).", "Together these used 25 vCPU-minutes."]}}